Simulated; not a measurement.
{"formula": "Ag2HgI4", "space_group": "I-4", "property": "electric field gradients and quadrupole couplings", "method": {"name": "r²SCAN+rVV10", "program": "dft", "known_error": "These runs use's own PAW data, which differ from the ground state's."}, "notes": ["The gradients are for atoms at rest. Vzz is the tensor's principal value of largest size. A coupling is the size of eQVzz/h, for the isotope's tabulated quadrupole moment Q (Stone, IAEA, INDC(NDS)-0833, 2021). A site's number counts its element's sites in the structure's order.", "Spin–orbit coupling is left out, which can move the gradients at and beside Hg and I. In our tests it moved some heavy elements' by next to nothing, and Bi's in Bi₂Se₃ by over half.", "We haven't compared a gradient at Hg with measurement, so the known error doesn't cover it.", "The remaining notes are on the crystal's structure and ground state.", "r²SCAN+rVV10 puts Cu's and Ag's filled d levels too high, so such a compound's gap is typically 1 to 2 eV too narrow, and can close.", "With spin–orbit coupling a gap in r²SCAN+rVV10 is usually too narrow, so it needn't be nearer the real one than the gap without."], "structure": {"cell": {"a": 6.344, "c": 12.636}, "sites": [["Ag", "2a", 0, 0, 0], ["Ag", "2c", 0, 0.5, 0.25], ["Hg", "2b", 0, 0, 0.5], ["I", "8g", 0.23, 0.2703, 0.635]], "relaxed_in": "r²SCAN+rVV10", "starting_structure": "a measured one from the Crystallography Open Database"}, "values": {"sites": {"Ag1": {"Vzz_1e21_V_per_m2": 0.172, "asymmetry": 0.0}, "Ag2": {"Vzz_1e21_V_per_m2": 1.07, "asymmetry": 0.0}, "Hg": {"Vzz_1e21_V_per_m2": -2.13, "asymmetry": 0.0, "Vzz_axis": "along c", "isotope": "201Hg", "quadrupole_coupling_size_MHz": 20.0, "highest_NQR_line_MHz": 9.98}, "I": {"Vzz_1e21_V_per_m2": 30.4, "asymmetry": 0.74, "isotope": "127I", "quadrupole_coupling_size_MHz": 506, "highest_NQR_line_MHz": 140}}}, "ground_state": {"method": "r²SCAN+rVV10", "program": "dft", "energy_above_hull_meV_per_atom": 5, "magnetic_order": "none"}, "run_times": {"this_property": ["r²SCAN+rVV10 single point with electric field gradients (7 atoms, 144 k-points): 16 s on 4 vCPUs (Intel Xeon)."]}}